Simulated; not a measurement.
{"formula": "BaFeNpO5", "space_group": "C2/c", "property": "magnetic ground state among collinear orders", "method": {"name": "r²SCAN+U (U = 2.5 eV on Fe and 1 eV on Np)", "program": "dft", "known_error": "On oxides and halides with a U in our tests, it told rightly whether a magnet has a net moment or is an antiferromagnet in 158 of 184, missed measured ordered moments by 0.3 μB on average, and gave an order to 10 of 11 that really have none."}, "notes": ["The moments are spins alone, and a site's is that within a sphere whose radius is about 0.4 of its atom's shortest bond.", "A label such as O1 counts that element's sites, in the structure's order.", "The values with spin–orbit coupling rest on a further run, with no atom moved and the spins started along c. All the others leave it out. A small change in an actinide's spin doesn't show that the coupling matters little.", "The moments on neptunium are the spins alone, without the orbital moment, which opposes the spin and is usually as large or larger. The real moments on neptunium, and their order, may be quite different, or they may vanish.", "In our tests on oxides, the gap in r²SCAN with a U missed measured ones by 0.5 eV on average, and was about as often too wide as too narrow."], "caution": "Some of these results are doubtful; see the notes after them.", "values": {"magnetic_order": "ferromagnetic", "kind_of_order_is_decided_in_this_method": true, "net_moment_μB_per_formula_unit": 5.0, "magnetisation_T": 0.45, "site_moments_μB": {"Fe": 3.31, "Np": 1.12, "O1": -0.05}, "with_spin_orbit": {"sizes_of_spin_moments_μB": {"Fe": 3.32, "Np": 1.03}, "net_spin_moment_μB_per_formula_unit": 4.94}, "without_it_on_the_same_k_points": {"sizes_of_spin_moments_μB": {"Fe": 3.31, "Np": 1.12}, "net_spin_moment_μB_per_formula_unit": 5.0}, "list_of_orders": [{"order": "parallel spins", "energy_meV_per_magnetic_atom": 0}, {"order": "spins opposed in 1/4 of the Fe–Np pairs at 3.73 Å, 1/4 at 3.79 Å, half of the Np–Np pairs at 4.00 Å and half of the Fe–Fe pairs at 4.44 Å", "energy_meV_per_magnetic_atom": 7.1}, {"order": "spins opposed in 1/4 of the Fe–Np pairs at 3.73 Å, 1/4 at 3.79 Å, half of the Np–Np pairs at 4.00 Å and none of the Fe–Fe pairs at 4.44 Å", "energy_meV_per_magnetic_atom": 7.4}, {"order": "spins opposed in half of the Fe–Np pairs at 3.73 Å, half at 3.79 Å, all of the Np–Np pairs at 4.00 Å and all of the Fe–Fe pairs at 4.44 Å", "energy_meV_per_magnetic_atom": 11.7}, {"order": "Fe opposed to Np (spins opposed in all of the Fe–Np pairs at 3.73 Å, all at 3.79 Å, none of the Np–Np pairs at 4.00 Å and none of the Fe–Fe pairs at 4.44 Å)", "energy_meV_per_magnetic_atom": 30}]}, "structure": {"cell": {"a": 6.916, "b": 9.982, "c": 8, "beta": 111.1}, "sites": [["Ba", "4e", 0, 0.329, 0.25], ["Fe", "4e", 0, 0.6843, 0.25], ["Np", "4a", 0, 0, 0], ["O", "4e", 0, 0.0658, 0.25], ["O", "8f", 0.0801, 0.1932, 0.5897], ["O", "8f", 0.1946, 0.4479, 0.9171]], "relaxed_in": "r²SCAN+U (U = 2.5 eV on Fe and 1 eV on Np)", "starting_structure": "a calculated one from the Alexandria database"}, "ground_state": {"method": "r²SCAN+U", "program": "dft", "energy_above_hull_meV_per_atom": 127}, "notes_on_the_results": {"notes": ["By their coarse meshes of k-points, the list's energies can be several meV off.", "The pairs that O bridges at over 140° are Np–O–Np at 4.00 Å (144°).", "This is the lowest state found from 19 collinear starts. The list's distances and energies, per Fe or Np atom, are from rougher runs with fewer k-points, on the structure relaxed from parallel spins. With the two compared states relaxed and with the full k-points, the best other state lies 6.8 meV per Fe or Np atom higher. The list leaves out further states, from +7.7 up.", "The electrons with a U may settle in several states, and this is the lowest that a search found in this cell."]}}